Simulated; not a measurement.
{"formula": "CaAg2SnS4", "space_group": "I-42m", "property": "spin–orbit splittings at the band edges", "method": {"name": "r²SCAN with spin–orbit coupling", "program": "dft", "known_error": "In our tests on 11 semiconductors with no atom heavier than tellurium, r²SCAN's split-off energies were typically 5% under the measured ones (in Carrier and Wei, arXiv:cond-mat/0403409), while its gaps are usually too narrow, and its spin splittings have had only one test against measurement (Sakano et al., arXiv:1205.3005)."}, "notes": ["The bands, and so the gap, were made self-consistent with spin–orbit coupling, with no atom moved.", "Coordinates of k are in the reciprocal axes of the conventional cell.", "The remaining notes are on the crystal's structure and ground state.", "r²SCAN+rVV10 puts Cu's and Ag's filled d levels too high, so such a compound's gap is typically 0.6 to 1.1 eV too narrow, and can close."], "values": {"r²SCAN_gap_without_the_coupling_eV": 1.42, "r²SCAN_gap_with_the_coupling_eV": 1.41, "valence_top_at": "zone-boundary point k = (0.5, 0.5, 0)", "conduction_bottom_at": "Γ", "valence_spin_splitting_meV": 0, "valence_spin_splitting_coefficient_α_eV_Å": 0.09, "conduction_spin_splitting_meV": 0, "conduction_spin_splitting_coefficient_α_eV_Å": "under 0.05"}, "structure": {"cell": {"a": 6.18, "c": 10.523}, "sites": [["Ag", "4d", 0, 0.5, 0.25], ["Ca", "2a", 0, 0, 0], ["Sn", "2b", 0, 0, 0.5], ["S", "8i", 0.2267, 0.2267, 0.3711]], "relaxed_in": "r²SCAN+rVV10", "starting_structure": "a calculated one, made by putting other elements into a structure from the Materials Project or the Crystallography Open Database and relaxing it with the learned potential PET-OMat"}, "ground_state": {"method": "r²SCAN+rVV10", "program": "dft", "energy_above_hull_meV_per_atom": 80, "magnetic_order": "none"}, "notes_on_the_results": {"notes": ["Without the coupling, neither edge is a threefold level that lies clear of the other bands, so no split-off energy is given.", "Spins at the valence edge: the band's two branches lie within 1 meV of each other. Near the zone-boundary point k = (0.5, 0.5, 0) they part by 2αk, with a linear coefficient α of 0.09 eV Å along [1 1 0] and next to nothing across it. The spins keep mostly to one axis, along [1 −1 0]. Their component along it makes up 97% of their squared length, with each direction of k weighted by its splitting squared. The points that are equivalent to it, or nearly, have other axes, and over them all the share is 50%. Rashba's pattern makes up 33% of the spins' squared length, with the same weights.", "Spins at the conduction edge: the band's two branches lie within 1 meV of each other. Near Γ they have no splitting that is linear in k, or one with a coefficient under 0.05 eV Å."]}, "run_times": {"this_property": ["r²SCAN single point, 2 runs (8 atoms): 3 s (75 k-points) and 10 s (200 k-points) on 4 vCPUs.", "r²SCAN single point with band energies, 3 runs (8 atoms, 75 k-points): from 6 s (bands at 14 k-points) to 21 s (bands at 50 k-points) on 4 vCPUs, summing to 34 s.", "r²SCAN+SOC single point with band energies (8 atoms, 75 k-points, with a search for the band edges over many further k-points): 26 s on 16 vCPUs (AMD EPYC).", "Together these used 10 vCPU-minutes."]}}